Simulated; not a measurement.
{"formula": "Cu2HgGeTe3S", "space_group": "Cm", "property": "surface energy and work function", "of": {"face": "(1 1 0)", "terminations": ["Te, with Cu at 0.76 Å beneath it as cut", "Hg, with Te at 0.74 Å beneath it as cut"]}, "method": {"name": "r²SCAN+rVV10 on a slab", "program": "dft", "known_error": "In our r²SCAN tests, work functions were 0.2 eV too low on average and up to 0.7 (37 faces of 16 crystals), and five elements' mean surface energies within 21% of measurement; compounds' are untested."}, "notes": ["The surface stress is rough: in our test on one face of a metal, it went from 0.8 to 1.9 N/m with the mesh and the thickness.", "The cut breaks 5.2 Cu–Te (2.55 to 2.60 Å), 2.6 Hg–S (2.66 Å) and 2.6 Hg–Te (2.79 Å) bonds per nm², for the two new faces together.", "The slab's two sides differ, so its energy and stress are their means, and any pair of numbers is in the order of the terminations.", "The slab is bare and stoichiometric. A learned potential (PET-OMat) chose its cut and starting positions, from which r²SCAN+rVV10 relaxed it, with its middle held. A reconstruction may have been missed, and no other thickness was tried.", "The values leave out spin–orbit coupling.", "The remaining notes are on the crystal's structure and ground state.", "r²SCAN+rVV10 puts Cu's and Ag's filled d levels too high, so such a compound's gap is typically 0.6 to 1.1 eV too narrow, and can close."], "caution": "Some of these results are doubtful; see the notes after them.", "values": {"mean_surface_energy_J_per_m2": 0.54, "work_function_eV": [5.44, 4.87], "mean_tensile_surface_stress_averaged_over_directions_N_per_m": 0.8, "outer_atoms_move_out_from_slab_middle_A": [{"Te": -0.07}, {"Hg": -0.73}]}, "structure": {"cell": {"a": 8.453, "b": 8.495, "c": 7.092, "beta": 125.67}, "sites": [["Cu", "4b", 0, 0.2237, 0], ["Hg", "2a", 0.4859, 0, 0.4676], ["Ge", "2a", 0.0084, 0, 0.462], ["Te", "2a", 0.6251, 0, 0.1884], ["Te", "4b", 0.1319, 0.2347, 0.7537], ["S", "2a", 0.0987, 0, 0.2137]], "relaxed_in": "r²SCAN+rVV10", "starting_structure": "a calculated one from the Open Quantum Materials Database", "slab": {"atoms": 24, "thickness_A": 16.0, "surface_cell": {"a": 5.99, "b": 7.09, "gamma": 114.3}}}, "ground_state": {"method": "r²SCAN+rVV10", "program": "dft", "energy_above_hull_meV_per_atom": 36, "magnetic_order": "none"}, "notes_on_the_results": {"notes": ["Relaxing moves Hg atoms by up to 1.8 Å, so the values are of a face that has rearranged, and may no longer end as it was cut.", "Another cut of this face gives 0.48 J/m², as the mean of its two sides."]}, "run_times": {"this_property": ["The learned potential PET-OMat, first guess at the structure, which DFT may not use (8 atoms): 10 s on 4 vCPUs (AMD EPYC).", "The learned potential PET-OMat, screening and relaxations of candidate slabs, 3 runs (at most 112 atoms): from 66 s (1 face) to 5.6 min (13 faces) on 16 vCPUs, summing to 8.3 min.", "r²SCAN+rVV10 relaxation in a fixed cell, 5 runs (cell with vacuum): from 66 s (24 atoms, 30 k-points, 6 steps) to 5.1 min (48 atoms, 24 k-points, 9 steps) on 16 vCPUs (AMD EPYC), summing to 13 min.", "r²SCAN+rVV10 single point, 10 runs: from 34 s (8 atoms, 1,200 k-points) to 3.1 min (48 atoms, 40 k-points, cell with vacuum) on 16 vCPUs (AMD EPYC), summing to 15 min.", "r²SCAN+rVV10 single point with band energies, 2 runs (cell with vacuum): 2.1 min (24 atoms, 100 k-points, bands at 38 k-points) and 4.7 min (48 atoms, 40 k-points, bands at 17 k-points) on 16 vCPUs (AMD EPYC).", "Together these used 12 vCPU-hours.", "These runs were for 5 cuts of its faces together."]}}